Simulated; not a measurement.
{"formula": "LaPd2P2", "space_group": "P4/nmm", "property": "orbital make-up of the electronic states", "method": {"name": "r²SCAN, with Löwdin's projections of the states", "program": "our DFT code", "known_error": "In our tests on 61 crystals, our DFT code and VASP agreed within 0.05 eV on a centre and 1 point on a share nine times in ten, but another choice of orbitals often changes a share by 10 to 60% of itself, and typically moves a centre by 0.1 eV, or by 0.3 for an early metal's d and 0.7 for a metal's p."}, "notes": ["Our DFT code projects the states on free atoms' orbitals, made orthogonal by Löwdin's method, and our own script averages over energy, so counts and shares are approximate.", "A shell's centre is the mean energy of the middle 80% of its filled states, over all its element's atoms, and its marks are the means around their 10% and 90% points. Its count includes its share of the bonds, so a formally empty shell has one too.", "Energies are from the Fermi level, and states are counted down to −12 eV, or −17 for La 5d and P 3p. A shell may have gaps between its marks, so its centre is a mean and needn't be a level. Weight in a distant band can pull a mark far out, and the centre too.", "Densities of states are of both spins, and are converged to about 5%, except beside narrow peaks and in dips. Those at the Fermi level are averaged over about 0.1 eV, so beside a steep edge they take in its tail.", "The rest of the states lies in shells that aren't named, such as most elements' outer s, or in no orbital, as between the atoms. Most metals' empty p shells aren't projected on, so their neighbours' counts and shares take in part of that weight.", "The d shell of La is wide enough to take in part of the neighbours' states, so its weight in the filled states and at the Fermi level can be too high.", "The f shell of La is empty in the free atom, so its count is mixed in from other states, and its weight in the filled states and at the Fermi level depends much on the projection."], "values": {"filled_shells": {"La 5d": {"electrons_per_atom": 2.1, "centre_eV": -3.1, "lower_mark_eV": null, "upper_mark_eV": -0.6}, "La 4f": {"electrons_per_atom": 0.2, "centre_eV": -2.16, "lower_mark_eV": -5.9, "upper_mark_eV": -0.3}, "Pd 4d": {"electrons_per_atom": 9.1, "centre_eV": -3.89, "lower_mark_eV": -5.9, "upper_mark_eV": -1.7}, "P 3p": {"electrons_per_atom": 3.6, "centre_eV": -4.01, "lower_mark_eV": -6.4, "upper_mark_eV": -0.9}}, "states_at_the_fermi_level_per_eV_per_atom": 0.29, "mean_states_per_eV_per_atom_in_ranges_from_the_fermi_level": {"−1.5 to 0 eV": 0.53, "−0.3 to 0 eV": 0.33, "0 to 0.3 eV": 0.31, "0 to 1.5 eV": 0.34}, "shares_at_the_fermi_level_percent": {"P 3p": 39, "Pd 4d": 32, "La 5d": 17, "La 4f": 5, "the rest": 8}, "states_at_the_fermi_level_per_eV_per_atom_of_its_element": {"La 5d": 0.25, "La 4f": 0.075, "Pd 4d": 0.23, "P 3p": 0.28}}, "structure": {"origin_choice": 2, "cell": {"a": 4.343, "c": 9.556}, "sites": [["La", "2c", 0.25, 0.25, 0.2541], ["Pd", "2a", 0.75, 0.25, 0], ["Pd", "2c", 0.25, 0.25, 0.6126], ["P", "2b", 0.75, 0.25, 0.5], ["P", "2c", 0.25, 0.25, 0.8674]], "relaxed_in": "r²SCAN", "starting_structure": "a calculated one from the Alexandria database"}, "ground_state": {"method": "r²SCAN", "program": "our DFT code", "energy_above_hull_meV_per_atom": 33, "magnetic_order": "none"}, "notes_on_the_results": {"notes": ["Part of La 5d lies far down, among the s bands, which pull its lower mark down to −9.1 eV, so that isn't given as a value.", "Within 1.5 eV of the Fermi level the density of states, per eV and atom and averaged over about 0.1 eV, is highest (0.70) at −1.00 eV. Within 1.5 eV of the Fermi level it is lowest (0.24) at +1.05 eV.", "The remaining notes are on the crystal's structure and ground state.", "Another structure of this formula, one from the Materials Project in space group I4/mmm, lies 16 meV per atom below the crystal."]}, "run_times": {"this_property": ["Our DFT code, r²SCAN single point with density of states (10 atoms, 256 k-points, 1,575-point k-mesh for the density of states): 16 s on 16 vCPUs (AMD EPYC)."]}}